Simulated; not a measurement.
{"formula": "Ba2Mg3F10", "space_group": "C2/m", "property": "Bader charges", "method": {"name": "r²SCAN, with Bader's analysis of the density", "program": "our DFT code", "known_error": "In our tests on over 100 crystals, our DFT code's and VASP's mean charges of an element differed by 0.01 e in the median, and by about 0.3 e at most, in perchlorates, where our DFT code's match a calculation with all the electrons."}, "notes": ["A Bader charge is not an oxidation state: in a salt it's usually smaller, and in an alloy it also counts how the atoms share the space.", "Our own script averages the atoms' charges, and gives any maximum of the density on a bond between two like atoms of a non-metal or metalloid to those atoms.", "The remaining notes are on the crystal's structure and ground state.", "The gap of a halide in r²SCAN is typically 25 to 35% too narrow, by our tests."], "values": {"mean_charges_e": {"Ba": 1.74, "Mg": 1.79, "F": -0.88}, "mean_basin_volumes_Å3": {"Ba": 22.6, "Mg": 4.4, "F": 13.9}}, "structure": {"cell": {"a": 18.487, "b": 5.931, "c": 7.783, "beta": 112}, "sites": [["Ba", "4i", 0.1143, 0, 0.7203], ["Ba", "4i", 0.2172, 0, 0.3154], ["Mg", "4g", 0, 0.2465, 0], ["Mg", "4i", 0.3227, 0, 0.984], ["Mg", "4i", 0.4262, 0, 0.5456], ["F", "4e", 0.25, 0.25, 0], ["F", "4h", 0, 0.2805, 0.5], ["F", "4i", 0.0168, 0, 0.1801], ["F", "4i", 0.2634, 0, 0.7195], ["F", "4i", 0.3664, 0, 0.2566], ["F", "4i", 0.4781, 0, 0.8179], ["F", "8j", 0.1107, 0.2473, 0.0263], ["F", "8j", 0.148, 0.262, 0.4736]], "relaxed_in": "r²SCAN", "starting_structure": "a calculated one from the Materials Project"}, "ground_state": {"method": "r²SCAN", "program": "our DFT code", "energy_above_hull_meV_per_atom": 0, "magnetic_order": "none"}, "run_times": {"this_property": ["Our DFT code, r²SCAN single point with Bader charges (30 atoms, 120 k-points): 14 s on 16 vCPUs (AMD EPYC)."]}}